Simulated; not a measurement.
{"formula": "Ba2GdO4", "space_group": "I4/mmm", "property": "electric field gradients and quadrupole couplings", "method": {"name": "r²SCAN", "program": "dft", "known_error": "In our tests on 74 crystals, none a known magnet or with a U, 83 quadrupole couplings lay typically 10% from the measured ones, but small ones can be far off, and in four salts with nearly degenerate d orbitals Fe's Mössbauer splittings were mostly 1.6 to 3 times too large."}, "notes": ["The gradients are for atoms at rest. Vzz is the tensor's principal value of largest size. A coupling is the size of eQVzz/h, for the isotope's tabulated quadrupole moment Q (Stone, IAEA, INDC(NDS)-0833, 2021). A site's number counts its element's sites in the structure's order.", "Spin–orbit coupling is left out, which can move the gradients at and beside Gd. In our tests it moved some heavy elements' by next to nothing, and Bi's in Bi₂Se₃ by over half.", "The gradient at Gd is less sure than the known error says: in our tests on three metals, Gd's was 0.4 to 1.6 times the measured one.", "The gradients are those of the magnetic state, whose order, uneven filling of the orbitals or slight distortion can give a site a gradient or an asymmetry that the structure's symmetry forbids. Where it makes a site's atoms differ, the largest is given. An NQR line leaves out the hyperfine field of that order, which would split it.", "The remaining notes are on the crystal's structure and ground state.", "Without a U, r²SCAN can turn an insulating oxide or halide with moments into a metal.", "r²SCAN can choose the wrong magnetic order in a metal."], "caution": "Some of these results are doubtful; see the notes after them.", "values": {"sites": {"Ba": {"Vzz_1e21_V_per_m2": -8.9, "asymmetry": 0.0, "isotope": "137Ba", "quadrupole_coupling_size_MHz": 50.8, "highest_NQR_line_MHz": 25.4}, "Gd": {"Vzz_1e21_V_per_m2": 7.28, "asymmetry": 0.0, "isotope": "155Gd", "quadrupole_coupling_size_MHz": 223, "highest_NQR_line_MHz": 112}, "O1": {"Vzz_1e21_V_per_m2": 1.54, "asymmetry": 0.0, "Vzz_axis": "at right angles to c (towards a neighbouring Gd)", "isotope": "17O", "quadrupole_coupling_size_MHz": 0.956, "highest_NQR_line_MHz": 0.287}, "O2": {"Vzz_1e21_V_per_m2": 2.72, "asymmetry": 0.0, "Vzz_axis": "along c (along its bonds to Ba and Gd)", "isotope": "17O", "quadrupole_coupling_size_MHz": 1.68, "highest_NQR_line_MHz": 0.505}}}, "structure": {"cell": {"a": 4.391, "c": 13.448}, "sites": [["Ba", "4e", 0, 0, 0.3551], ["Gd", "2a", 0, 0, 0], ["O", "4c", 0, 0.5, 0], ["O", "4e", 0, 0, 0.1676]], "relaxed_in": "r²SCAN", "starting_structure": "a calculated one from the Alexandria database"}, "ground_state": {"method": "r²SCAN", "program": "dft", "energy_above_hull_meV_per_atom": 86, "magnetic_order": "ferromagnetic"}, "notes_on_the_results": {"notes": ["By Löwdin's projections, O1's p orbital along the axis of Vzz holds 1.56 electrons, and the two across it 1.67 each on average; O2's p orbital along the axis of Vzz holds 1.53 electrons, and the two across it 1.69 each on average. These counts move charge from anions to cations, so they compare only between sites with like neighbours, and to about 0.03 electron. In our tests an imbalance of under 0.2 electron followed the gradient poorly.", "At Ba and Gd, a coarser mesh of k-points may change the gradient by up to a quarter, or by 0.04 × 10²¹ V/m² where it is small."]}, "run_times": {"this_property": ["r²SCAN single point with electric field gradients, 2 runs (7 atoms, spin-polarised): 24 s (1,600 k-points) and 38 s (3,087 k-points) on 16 vCPUs (AMD EPYC).", "r²SCAN single point (7 atoms, 784 k-points, spin-polarised): 44 s on 4 vCPUs (AMD EPYC).", "Together these used 19 vCPU-minutes."]}}